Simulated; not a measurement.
{"formula": "Mg4Ta2O9", "space_group": "P-3c1", "property": "point defect", "of": {"defect": "interstitial Ta"}, "method": {"name": "DD-RSH-CAM supercell at one k-point, with the atoms relaxed from where r²SCAN left them after a search in PBEsol, and corrected for its size, with r²SCAN's changes of energy in a larger supercell of 270 atoms", "program": "VASP 6.6.1, with our DFT code for the band gap and the permittivities, and pydefect 0.10.1 for the correction", "known_error": "This sort of defect wasn't checked systematically, but donors' levels deeper than 0.1 eV were 0.4 eV from measured ones on average, and anion vacancies' 0.2 eV; those tests had no larger supercell and no relaxation in the hybrid."}, "notes": ["Charges from +5 to −1 were calculated, in a supercell of 120 atoms whose images lie 10.3 Å apart. There, at one mean-value k-point, away from Γ, VASP relaxed 36 defect structures with PBEsol, and then, with r²SCAN, the best at each charge that the defect held. A relaxation stops, often at its first step in the second functional, once it is predicted to gain under 4 meV more in the first or 8 meV in the second, and that gain is counted. One that runs out of steps may have up to 50 meV left. The size correction (after Kumagai and Oba) uses a static permittivity of 11.4 to 12.9 by axis.", "Each charge's spin was chosen at a k-point that splits degenerate levels, and in PBEsol unless another came close there, so a higher one may be the true one. Only its likeliest places were calculated, so a lower one may have been missed. Only the nearest neighbours are listed, so longer bonds may be left out.", "The remaining notes are on the crystal's structure and ground state.", "In a wide-gap oxide of Ti, V, Nb, Ta, Mo or W, the gap in r²SCAN is typically 0 to 15% below the measured edge of absorption, by our tests."], "caution": "Some of these results are doubtful; see the notes after them.", "values": {"host_band_gap_eV": 7.87, "stable_charges": [5, 4, 3, 2, 1, 0, -1], "transition_levels": [{"charges": "+5/+4", "above_valence_band_eV": 3.72, "below_conduction_band_eV": 4.15}, {"charges": "+4/+3", "above_valence_band_eV": 5.07, "below_conduction_band_eV": 2.8}, {"charges": "+3/+2", "above_valence_band_eV": 5.11, "below_conduction_band_eV": 2.76}, {"charges": "+2/+1", "above_valence_band_eV": 5.64, "below_conduction_band_eV": 2.22}, {"charges": "+1/0", "above_valence_band_eV": 6.12, "below_conduction_band_eV": 1.75}, {"charges": "0/-1", "above_valence_band_eV": 6.46, "below_conduction_band_eV": 1.41}], "capture_of_a_carrier": {"charge_before": 5, "captures": "electron", "zero_phonon_line_eV": 4.15, "relaxation_energy_eV": 1.23, "mean_phonon_energy_meV": 82, "huang_rhys_factor": 15.1, "classical_barrier_to_nonradiative_capture_eV": 1.73, "emission_peak_if_radiative_eV": 2.92, "emission_width_at_300_K_eV": 0.78}}, "structure": {"cell": {"a": 5.156, "c": 14.03}, "sites": [["Mg", "4d", "1/3", "2/3", 0.0162], ["Mg", "4d", "1/3", "2/3", 0.3094], ["Ta", "4c", 0, 0, 0.1426], ["O", "6f", 0.2885, 0, 0.25], ["O", "12g", 0.0287, 0.3467, 0.9153]], "relaxed_in": "r²SCAN", "starting_structure": "a measured one from the Crystallography Open Database"}, "ground_state": {"method": "r²SCAN", "program": "our DFT code", "energy_above_hull_meV_per_atom": 0, "magnetic_order": "none"}, "notes_on_the_results": {"notes": ["VASP then relaxed the perfect cell and seven of the defect's structures in DD-RSH-CAM, on the same lattice. The perfect cell's atoms moved by up to 0.02 Å, which gained 0.41 eV, and the defect's structures were given the same moves beforehand. The valence-band top is the perfect cell's highest level, moved by r²SCAN's step from its k-point to the true top. The gap of 7.87 eV is DD-RSH-CAM's by our DFT code on r²SCAN's structure, plus the 0.18 eV by which relaxing widened it at the cell's k-point. These values leave out spin–orbit coupling, which narrows the ground state's gap by 0.06 eV. DD-RSH-CAM's share of exact exchange falls from 100% at short range to 28% at long range, which is the inverse of the crystal's electronic permittivity, and is half way between at 0.3 Å. Where a band edge is made of d levels whose shell isn't full, DD-RSH-CAM's gap can be far too wide: by 1 to 3 eV in the monoxides from MnO to NiO (Liu et al., 2020, J. Phys.: Condens. Matter 32, 015502). In our tests it is 0.7 eV too wide in TiO₂, whose shell is empty, and in LiCoO₂, whose cobalt has no moment, it is 6.5 eV where HSE06 gives 4.2.", "With r²SCAN, VASP also relaxed the states that are stable or nearly so in a larger supercell, of 270 atoms whose images lie 15.5 Å apart, and corrected them likewise. That changed their energies by −0.54 eV at +5, −0.36 eV at +4, −0.14 eV at +3, −0.06 eV at +2, +0.11 eV at +1, −0.10 eV at 0 and −0.19 eV at −1. DD-RSH-CAM wasn't run in that cell, and its energies at those charges are given the same changes. A still larger cell might move a level by up to as much again, either way.", "As the Fermi level rises through the gap, the defect's charge goes from +5 to +4, then +3, then +2, then +1, then 0, then −1. (+5/+4) lies 3.72 eV above the valence-band top and 4.15 eV below the conduction-band bottom. (+4/+3) lies 5.07 eV above the valence-band top and 2.80 eV below the conduction-band bottom. (+3/+2) lies 5.11 eV above the valence-band top and 2.76 eV below the conduction-band bottom. (+2/+1) lies 5.64 eV above the valence-band top and 2.22 eV below the conduction-band bottom. (+1/0) lies 6.12 eV above the valence-band top and 1.75 eV below the conduction-band bottom. (0/−1) lies 6.46 eV above the valence-band top and 1.41 eV below the conduction-band bottom.", "Counting from the valence-band top, the study from r²SCAN's energies, in HSE06's gap of 6.0 eV, has (+5/+4) at 2.74 eV; (+4/+3) at 3.64 eV; (+3/+2) at 4.03 eV; (+2/+1) at 4.12 eV; (+1/−1) at 5.09 eV. That puts (+5/+4) 3.21 eV, (+4/+3) 2.31 eV, (+3/+2) 1.92 eV, (+2/+1) 1.84 eV and (+1/−1) 0.86 eV below HSE06's conduction-band bottom.", "At a charge of +3, it has 6 O at 1.97 to 2.16 Å. At a charge of +2, with one unpaired electron and 70% of the atoms' spin on one Ta, it has 6 O at 2.04 to 2.20 Å. At a charge of +4, with one unpaired electron and 79% of the atoms' spin on one Ta, it has 6 O at 2.02 Å. At a charge of +1, it has 6 O at 2.04 Å. At a charge of +5, it has 6 O at 1.95 to 1.98 Å.", "The defect's own relaxation in DD-RSH-CAM gained 0.11 eV at +5, 0.08 eV at +4, 0.08 eV at +3, 0.10 eV at +2, 0.06 eV at +1, 0.12 eV at 0 and 0.11 eV at −1.", "At a charge of +5 the defect can capture an electron from the conduction-band bottom, which frees 4.15 eV. The atoms then move, by 1.5 amu^½ Å in mass-weighted distance, and give 1.23 eV to phonons, so the emission peaks at 2.92 eV. Of that relaxation, 0.36 eV is the correction for the cell's size, mostly for the ions' polarisation beyond it. The motion and its forces are only those within the cell. By the forces that set off that motion, the phonons' mean energy is 82 meV, and so the Huang–Rhys factor is 15. That makes the band 0.75 eV wide at half its height in the cold, and 0.78 eV at 300 K. The two states' parabolas cross 1.7 eV up, which is the classical barrier to capture without light. Any error in DD-RSH-CAM's gap passes into these energies. Stiff modes rule the phonons' mean energy, so the Huang–Rhys factor is a lower bound. This isn't the light of a transition within Ta's own d or f shells, which wasn't calculated. This hybrid's light wasn't checked against measurement.", "Where Ta has a partly filled d or f shell, its levels are less sure, since its starting structures and spins come from semilocal functionals, and a hybrid too can misplace such a shell. At a charge of +5 the correction for the cell's size is 4.4 eV. It takes the charge as a point, and hasn't been tested here at so high a charge, so what rests on that state is less sure than usual.", "The charge +3 is stable by only 0.02 eV, which is within this method's error, so it may not be stable at all."]}, "run_times": {"this_property": ["Our DFT code, r²SCAN DFPT permittivity and Born charges with their ground state (30 atoms, 36 k-points, further k-points of its own for the field's response): 14 s on 16 vCPUs (AMD EPYC).", "Our DFT code, RPA@r²SCAN dielectric matrix at one q-point with its ground state (30 atoms, 4 k-points, 1,347 empty bands, 150 eV screening cutoff): 45 s on 16 vCPUs (AMD EPYC).", "Our DFT code, DD-RSH-CAM single point (30 atoms, 36 k-points): 60 s on 16 vCPUs (AMD EPYC).", "Our DFT code, DD-RSH-CAM's screened stand-in single point with band energies (30 atoms, 36 k-points, bands at 3 k-points): 2.3 min on 16 vCPUs (Intel Xeon).", "Our DFT code, HSE06 single point with band energies (30 atoms, 36 k-points, bands at 3 k-points): 1.7 min on 16 vCPUs (AMD EPYC).", "Our DFT code, r²SCAN single point with band energies (30 atoms, 72 k-points, bands at 4 k-points): 19 s on 4 vCPUs (Intel Xeon 6975P-C).", "Our DFT code, r²SCAN DFPT Γ-point phonons, permittivity and Born charges with their ground state (30 atoms, 36 k-points, further k-points of its own for the field's response): 61 s on 16 vCPUs (AMD EPYC).", "pydefect, finite-size charge corrections, 53 runs: 2 to 4 s each on 4 vCPUs, summing to 2.1 min.", "Its runs, timed or not, include those on the perfect crystal, and the semilocal search for the defect's structures."]}}